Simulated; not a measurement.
{"formula": "BaAs3", "space_group": "C2/m", "property": "Bader charges", "method": {"name": "r²SCAN+rVV10, with Bader's analysis of the density", "program": "our DFT code", "known_error": "In our tests on over 100 crystals, our DFT code's and VASP's mean charges of an element differed by 0.01 e in the median, and by about 0.3 e at most, in perchlorates, where our DFT code's match a calculation with all the electrons."}, "notes": ["Sites are numbered by element in the order of the structure's list, and are given only where an element's atoms differ by 0.05 e or more.", "A Bader charge is not an oxidation state: in a salt it's usually smaller, and in an alloy it also counts how the atoms share the space.", "Our own script averages the atoms' charges, and gives any maximum of the density on a bond between two like atoms of a non-metal or metalloid to those atoms.", "Electrons between the atoms, as in an electride, count as an atom's unless the density has a maximum there."], "caution": "The crystal's structure or ground state is in some doubt; see the notes after the results.", "values": {"mean_charges_e": {"Ba": 1.34, "As": -0.45}, "charges_of_unlike_sites_e": {"As1": -0.16, "As2": -0.59}, "mean_basin_volumes_Å3": {"Ba": 27.2, "As": 27.5}}, "structure": {"cell": {"a": 10.165, "b": 7.787, "c": 6.044, "beta": 113.41}, "sites": [["Ba", "4i", 0.1633, 0, 0.3372], ["As", "4i", 0.4953, 0, 0.2028], ["As", "8j", 0.1391, 0.235, 0.8171]], "relaxed_in": "r²SCAN+rVV10", "starting_structure": "a calculated one from the Materials Project"}, "ground_state": {"method": "r²SCAN+rVV10", "program": "our DFT code", "energy_above_hull_meV_per_atom": 0, "magnetic_order": "none"}, "notes_on_the_results": {"notes": ["The remaining notes are on the crystal's structure and ground state.", "Learned potentials relaxed some other structures of this formula and put them higher, and DFT didn't calculate them, so one may still be lower.", "The ground state's bands, in r²SCAN+rVV10, touch or overlap only slightly, and that functional can close a real gap."]}, "run_times": {"this_property": ["Our DFT code, r²SCAN+rVV10 single point with Bader charges (8 atoms, 384 k-points): 21 s on 16 vCPUs (Intel Xeon)."]}}